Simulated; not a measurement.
{"formula": "MnSn3", "space_group": "Cmce", "property": "plasma frequency and Fermi velocity", "method": {"name": "r²SCAN", "program": "The DFT code and BoltzTraP2 26.3.1", "known_error": "In our tests on 28 metals, its plasma frequencies missed the measured ones by 13% in the median and were mostly too high, most of all in the magnets Fe and FeSn, at 1.7 and 2.6 times the measured."}, "notes": ["BoltzTraP2 interpolated the bands from 4665 irreducible k-points. The sums over the Fermi surface are at 300 K, without spin–orbit coupling. The plasma frequency is Drude's, unscreened. All electrons are taken to have one mean free path λ, which isn't calculated. Correlations that make electrons heavier are left out.", "These are the figures of the magnetic order that is given, and can change much with that order.", "The remaining notes are on the crystal's structure and ground state.", "r²SCAN puts grey tin, the reference for Sn, about 0.1 eV per atom too far below white tin, the metal (against the real difference in Mehl et al., arXiv:2010.07168). So a metal's formation energy can be about 0.1 eV too high for each Sn atom, as our fit to measured intermetallics also finds, with a wide scatter. That changes its energy above the hull only where elemental Sn is a competing phase.", "r²SCAN can give a metal moments that are too large, or that the real one lacks, and can choose the wrong order."], "caution": "The crystal's structure or ground state is in some doubt; see the notes after the results.", "structure": {"cell": {"a": 18.506, "b": 6.426, "c": 6.488}, "sites": [["Mn", "8d", 0.082, 0, 0], ["Sn", "8f", 0, 0.1646, 0.3324], ["Sn", "16g", 0.1697, 0.256, 0.752]], "relaxed_in": "r²SCAN", "starting_structure": "a guess, made by putting other elements into another crystal's structure, and relaxing or resizing it with learned potentials"}, "values": {"plasma_frequency_eV": 3.48, "rms_fermi_velocity_1e5_m_per_s": 4.89, "resistivity_times_mean_free_path_1e-16_ohm_m2": 21.9, "lowest_plasma_frequency_eV": 3.28, "highest_plasma_frequency_eV": 3.72, "resistivity_times_mean_free_path_along_best_axis_1e-16_ohm_m2": 21.7, "resistivity_times_mean_free_path_along_worst_axis_1e-16_ohm_m2": 22.3}, "ground_state": {"method": "r²SCAN", "program": "dft", "energy_above_hull_meV_per_atom": 73, "magnetic_order": "antiferromagnetic"}, "notes_on_the_results": {"notes": ["The plasma frequency is 3.72 eV along a, 3.43 along b and 3.28 along c, with a root mean square of 3.48. On their own k-mesh, these sums have 0.47 states per eV and atom at the Fermi level.", "The resistivity times λ is 21.7 × 10⁻¹⁶ Ω m² along b, 21.7 along a and 22.3 along c, with a harmonic mean of 21.9.", "The remaining notes are on the crystal's structure and ground state.", "Against the structure on which the magnetic orders were first compared, the lowest one's relaxation strains the crystal by up to 1.3% and shifts atoms by up to 0.08 Å."]}, "run_times": {"this_property": ["r²SCAN single point with band energies, 21 runs (16 atoms, 240 k-points, spin-polarised): from 50 s (bands at 42 k-points) to 3.5 min (bands at 320 k-points) on 16 vCPUs (AMD EPYC), summing to 56 min.", "BoltzTraP2, band interpolation and Boltzmann transport, 5 runs (16 atoms): from 4 s (14 bands, 42 irreducible k-points) to 22 s (20 bands, 1,708 irreducible k-points) on 4 vCPUs (AMD EPYC), summing to 58 s.", "BoltzTraP2, band interpolation and Boltzmann transport (16 atoms, 20 bands, 4,665 irreducible k-points): 73 s on 32 vCPUs (Intel Xeon).", "Together these used 16 vCPU-hours."]}}